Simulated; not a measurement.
{"formula": "BaSr2Zn", "space_group": "P4mm", "property": "electric field gradients and quadrupole couplings", "method": {"name": "r²SCAN", "program": "our DFT code", "known_error": "In our tests on 74 crystals, 83 quadrupole couplings of various elements lay typically 10% from the measured ones, and within 25% four times in five, though small ones can be far off."}, "notes": ["The gradients are for atoms at rest. Vzz is the tensor's principal value of largest size. A coupling is the size of eQVzz/h, for the isotope's tabulated quadrupole moment Q (Stone, IAEA, INDC(NDS)-0833, 2021). A site's number counts its element's sites in the structure's order."], "caution": "Some of these results are doubtful; see the notes after them.", "structure": {"cell": {"a": 4.086, "c": 10.624}, "sites": [["Ba", "1a", 0, 0, 0], ["Sr", "1a", 0, 0, 0.3558], ["Sr", "1b", 0.5, 0.5, 0.6653], ["Zn", "1b", 0.5, 0.5, 0.1894]], "relaxed_in": "r²SCAN", "starting_structure": "a calculated one from the Alexandria database"}, "values": {"sites": {"Ba": {"Vzz_1e21_V_per_m2": -2.06, "asymmetry": 0.0, "isotope": "137Ba", "quadrupole_coupling_size_MHz": 11.8, "highest_NQR_line_MHz": 5.88}, "Sr1": {"Vzz_1e21_V_per_m2": 1.62, "asymmetry": 0.0, "isotope": "87Sr", "quadrupole_coupling_size_MHz": 11.9, "highest_NQR_line_MHz": 1.99}, "Sr2": {"Vzz_1e21_V_per_m2": -1.47, "asymmetry": 0.0, "isotope": "87Sr", "quadrupole_coupling_size_MHz": 10.8, "highest_NQR_line_MHz": 1.8}, "Zn": {"Vzz_1e21_V_per_m2": 0.71, "asymmetry": 0.0, "Vzz_axis": "along c", "isotope": "67Zn", "quadrupole_coupling_size_MHz": 2.09, "highest_NQR_line_MHz": 0.628}}}, "ground_state": {"method": "r²SCAN", "program": "our DFT code", "energy_above_hull_meV_per_atom": 18, "magnetic_order": "none"}, "repeats": [{"of": "a calculation of field gradients", "report": ["Electric field gradients at Zn, by VASP in r²SCAN, for the crystal at rest. Vzz is the tensor's principal value of largest size, in 10²¹ V/m², and η its asymmetry. C_Q is the size of eQVzz/h, for ⁶⁷Zn, which has spin 5/2 and Q = +122 mb. Every atom is held where it was in our DFT code's calculation of the field gradients.", "Zn: Vzz = +0.68 along c and η = 0, so ⁶⁷Zn has C_Q = 1.99 MHz and its highest NQR line at 0.598 MHz.", "Vzz at other sites: Ba −2.05, Sr1 +1.65, Sr2 −1.68.", "In our tests in r²SCAN, gradients of under 10²¹ V/m² differed between the two codes by 0.09 × 10²¹ or more at one site in ten.", "The number of sites follows from the structure, which the repeat holds, so it isn't checked."]}], "notes_on_the_results": {"notes": ["At Ba, Sr1 and Sr2, a coarser mesh of k-points may change the gradient by up to a quarter, or by 0.04 × 10²¹ V/m² where it is small."]}, "run_times": {"this_property": ["Our DFT code, r²SCAN single point with electric field gradients (4 atoms, 5,600 k-points): 17 s on 16 vCPUs (AMD EPYC).", "Our DFT code, r²SCAN single point with electric field gradients (4 atoms, 2,250 k-points): 33 s on 4 vCPUs (AMD EPYC).", "Together these used 6.7 vCPU-minutes."]}}